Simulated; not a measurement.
{"formula": "La2Pt3ZnGa4", "space_group": "P-4m2", "property": "plasma frequency and Fermi velocity", "method": {"name": "r²SCAN", "program": "The DFT code and BoltzTraP2 26.3.1", "known_error": "In our tests on 28 metals, its plasma frequencies missed the measured ones by 13% in the median and were mostly too high, most of all in the magnets Fe and FeSn, at 1.7 and 2.6 times the measured."}, "notes": ["BoltzTraP2 interpolated the bands from 252 irreducible k-points. The sums over the Fermi surface are at 300 K, without spin–orbit coupling. The plasma frequency is Drude's, unscreened. All electrons are taken to have one mean free path λ, which isn't calculated. Correlations that make electrons heavier are left out."], "structure": {"cell": {"a": 4.332, "c": 10.443}, "sites": [["La", "2g", 0, 0.5, 0.2528], ["Pt", "1a", 0, 0, 0], ["Pt", "2g", 0, 0.5, 0.6289], ["Zn", "1b", 0.5, 0.5, 0], ["Ga", "1c", 0.5, 0.5, 0.5], ["Ga", "1d", 0, 0, 0.5], ["Ga", "2g", 0, 0.5, 0.8684]], "relaxed_in": "r²SCAN", "starting_structure": "a calculated one from the Alexandria database"}, "values": {"plasma_frequency_eV": 4.34, "rms_fermi_velocity_1e5_m_per_s": 4.97, "resistivity_times_mean_free_path_1e-16_ohm_m2": 13.8, "lowest_plasma_frequency_eV": 2.57, "highest_plasma_frequency_eV": 4.99, "resistivity_times_mean_free_path_along_best_axis_1e-16_ohm_m2": 10.6, "resistivity_times_mean_free_path_along_worst_axis_1e-16_ohm_m2": 34.5}, "ground_state": {"method": "r²SCAN", "program": "dft", "energy_above_hull_meV_per_atom": 16, "magnetic_order": "none"}, "notes_on_the_results": {"notes": ["The plasma frequency is 4.99 eV in the ab plane and 2.57 along c, with a root mean square of 4.34. On their own k-mesh, these sums have 0.57 states per eV and atom at the Fermi level.", "The resistivity times λ is 10.6 × 10⁻¹⁶ Ω m² in the ab plane and 34.5 along c, with a harmonic mean of 13.8."]}, "run_times": {"this_property": ["r²SCAN single point with band energies (10 atoms, 256 k-points, bands at 50 k-points): 35 s on 4 vCPUs (AMD EPYC).", "r²SCAN single point with band energies, 4 runs (10 atoms, 256 k-points): from 13 s (bands at 115 k-points) to 38 s (bands at 320 k-points) on 16 vCPUs (AMD EPYC), summing to 88 s.", "BoltzTraP2, band interpolation and Boltzmann transport, 3 runs (10 atoms, 8 bands): from 4 s (50 irreducible k-points) to 7 s (115 irreducible k-points) on 4 vCPUs (Intel Xeon), summing to 15 s.", "Together these used 27 vCPU-minutes."]}}